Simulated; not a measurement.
{"property": "core-level binding energies and their shifts (XPS)", "surface": "α-cristobalite SiO₂(101) with 4.9 single silanols per nm²", "species": "What this step leaves on the surface.", "step": "Later ligand exchange, on α-cristobalite SiO₂(101) with 4.9 single silanols per nm²: first SiCl₄ binds at O–H and loses Cl as HCl; and in this step the grafted group loses Cl as HCl to another O–H", "equation": "O–H* + O–SiCl₃* → (O)₂SiCl₂* + HCl", "notation": "A star marks what is bound to the surface. The atoms before a grafted atom count the surface's hydrogens that its ligands have taken, and it may be bonded to more.", "molecules": ["SiCl₄, silicon tetrachloride", "HCl, hydrogen chloride"], "structure_from": "r²SCAN+rVV10 in our DFT code relaxed it, after a search with a learned potential. In that functional the step's energy is +0.29 eV, where a negative one is downhill. That doesn't show that the step occurs, and the product may have lower forms.", "series": ["Core levels after a step on several surfaces: first SiCl₄ binds at X–H and loses Cl as HCl; and in this step the grafted group loses Cl as HCl to another X–H, changing the surface", "Core levels after a step on α-cristobalite SiO₂(101) with 4.9 single silanols per nm²: first MCl₄ binds at O–H and loses Cl as HCl; and in this step the grafted group loses Cl as HCl to another O–H, changing the central atom M", "Core levels after a step on α-cristobalite SiO₂(101) with 4.9 single silanols per nm²: first a precursor of Si binds at O–H and loses Cl as HCl; and in this step the grafted group loses Cl as HCl to another O–H, changing the rest of the precursor", "Core levels after a step on α-cristobalite SiO₂(101) with 4.9 single silanols per nm²: SiCl₄ loses one Cl after another, the first as it arrives from the gas, changing the number of ligands already lost"], "slab": "The slab was cut from the bulk crystal, with two sheets of tetrahedra. Its lowest layers are held at the bulk's places, and their cut bonds are capped with H. Its top was annealed with the learned potential PET-MAD-S 1.6, and r²SCAN+rVV10 then chose among several forms. Here its cell has 64 O, 33 Si, 14 H and 2 Cl in all, on 1.63 nm², which makes 0.61 of the added species per nm².", "definition": "A binding energy is the energy that takes one electron out of that atom's core shell, with the other electrons relaxed and the nuclei held, as in the main line of an X-ray photoelectron spectrum (XPS). It counts from the clean face's vacuum level, with the substrate's own lines held where they are on the clean face, as spectra are aligned in practice. A measured spectrum counts from the sample's Fermi level, and so lies several eV lower, so it's the distances between the lines here, the substrate's included, that compare with one. A shift is this line less the other, so that a positive one is a higher binding energy. Its initial-state part is the change in the depth of the shell's Kohn–Sham level without a hole, and its final-state part is the rest, which is negative where the hole is better screened. Satellites, multiplets and vibrations are left out.", "method": "Plane-wave PAW DFT in VASP 6.6.1, in r²SCAN, HSE06 and PBEsol, all on that one structure, with a cutoff of 450 eV, real-space projectors, Gaussian smearing of 0.05 eV, the Γ point, and the Coulomb kernel cut off across the vacuum. The PAW files are O, Si_GW, H and Cl_GW. Each energy is the difference of two self-consistent total energies, with and without the hole (ΔSCF). The hole is spherical and has no spin, and the rest of the core is frozen. The runs have no spin. The electron leaves the slab. Our own classical correction turns the thin slab, with a hole in every cell, into a thick solid with one hole. It treats the hole as a charge in a layered dielectric (after Komsa and Pasquarello, Phys. Rev. Lett. 110, 095505, 2013), whose permittivity is the slab's own answer to a field in r²SCAN. With a hole the bands' fillings are held, with few or no empty bands, so VASP's warnings of too few bands and of their order are expected. The energy is minimised until a step gains under 3 meV, or for at most 16 steps (twice, if those still gain over 30), in PBEsol from the ground state's orbitals, and then in each other functional from the last one's. That aims at the state which grows out of the ground state, though where the hole pulls an empty level down, electrons can drift into it. Charges are Bader's, from critic2, and count the hole's own. They're only a rough guide to a shift, since a hole makes its atom's basin swell, and the border between two atoms of one element moves easily. So a species' gain of Bader electrons overstates what the hole draws from the slab, most of all where its atom is bonded to the surface. A bond here is a distance within about 0.4 Å of the sum of two covalent radii. For H that is 0.3 Å, so a line's fragment may be named without an H that bridges to the surface.", "scale": "The calculation gives only differences, so each functional is made to match one measured line of each element, which no shift depends on: Si 2p3/2 at 107.1 eV in SiH4 gas (our estimate from the 107.3 eV that Ozaki et al., 2016 give for Si 2p, which we take for the doublet's centre); Cl 2p3/2 at 207.39 eV in HCl gas (as given by Beach, 1985); O 1s at 539.9 eV in H2O gas (as given by Ozaki et al., 2016).", "known_errors": "Our lab check was on OH, water and small molecules on oxides, half of them on TiO₂. r²SCAN missed 14 measured shifts between two lines of one element in one sample by 0.30 eV on average, or 11% of their mean size (HSE06 by 0.31 eV and PBEsol by 0.29 eV), and by 1.1 at most, and had the right sign in 14 of the 14 of 0.2 eV or more. It missed 4 distances between lines of unlike elements by 0.34 eV on average, or 0.16% (HSE06 by 0.26 eV and PBEsol by 0.53 eV), and by 0.5 at most. That met our own marks. It had no case like this one, with such a species on this sort of substrate, so these values' errors may be larger. On the molecules by which we chose the PAW files, r²SCAN's shifts differed on average from those of all-electron PySCF, whose whole core relaxes, by 0.18 eV for Si (7%; 6 molecules; 0.11 eV in the final-state part alone), 0.09 eV for Cl (3%; 7 molecules; 0.03 eV in the final-state part alone) and 0.03 eV for O (2%; 8 molecules; 0.05 eV in the final-state part alone). In tests on a few insulators and semiconductors, a line moved by 0.03 eV on average and 0.16 at most with the holes twice as far apart, at the same coverage (21 holes, in PBEsol); by 0.03 eV on average and 0.10 at most with a thicker slab (9 holes, in PBEsol); by 0.01 eV on average and 0.08 at most with a finer k-mesh (15 holes, in PBEsol); by 0.03 eV on average and 0.13 at most with a cutoff of 600 eV and exact projectors (9 holes, in r²SCAN). Between our thin slabs of one compound, the distance of the substrate's own lines from each other varies by up to about 0.4 eV (0.7 in SrTiO₃). No shift of a surface species from a free molecule was checked against measurements, and such a one also has the error of the face's vacuum level. The lines are for this coverage, and include the field of the species in the other cells. In three PBEsol tests outside metals, a quarter of the coverage moved a line by 0.14 to 0.37 eV, or 14 to 27% of the species' change to the vacuum level. A line also depends on its structure: bonds 0.02 Å shorter moved one molecule's Hf 4f by 0.22 eV.", "substrate": {"about": "Its own lines are of a hole on one atom near the clean slab's middle, which is only 4 Å under its outermost atoms, moved by their initial-state shifts to the mean of that element's atoms there.", "binding_energy_eV": {"Si 2p3/2": {"r²SCAN": 108.64, "HSE06": 108.69, "PBEsol": 108.4}, "O 1s": {"r²SCAN": 537.97, "HSE06": 537.95, "PBEsol": 537.94}}, "electronic_permittivity_in_the_slab's_middle_in_r²SCAN": 2.2, "change_of_the_vacuum_level_from_the_clean_face's_in_r²SCAN_eV": 0.01}, "lines": [{"line": "Si 2p3/2", "atom": "Si1", "which_is": "Si in Cl2Si, bonded to 2 Cl, and to 2 O of the surface", "atoms_like_it_with_itself": 1, "bond_lengths_ang": {"Cl": [2.04, 2.04], "surface O": [1.61, 1.62]}, "height_over_the_clean_face's_outermost_heavy_atom_ang": 0.6, "binding_energy_eV": {"r²SCAN": 109.65, "HSE06": 109.72, "PBEsol": 109.4}, "shifts": [{"from": "the substrate's own line", "eV": {"r²SCAN": 1.01, "HSE06": 1.03, "PBEsol": 1.0}, "initial-state_part_in_r²SCAN_eV": 1.26, "final-state_part_in_r²SCAN_eV": -0.25}, {"from": "free SiCl4's Si bonded to 4 Cl", "eV": {"r²SCAN": -0.55, "HSE06": -0.56, "PBEsol": -0.59}, "initial-state_part_in_r²SCAN_eV": -0.18, "final-state_part_in_r²SCAN_eV": -0.37}], "in_r²SCAN": {"bader_charge_without_and_with_the_hole_e": [3.09, 2.95], "species'_gain_of_bader_electrons_with_the_hole": 0.42, "correction_for_the_hole's_images_already_included_eV": 2.14}}, {"line": "Cl 2p3/2", "atom": "Cl2", "which_is": "Cl in Cl2Si, bonded to Si", "atoms_like_it_with_itself": 2, "bond_lengths_ang": {"Si": [2.04]}, "hydrogen_bonds": ["accepted from O, 2.39 Å from the H"], "height_over_the_clean_face's_outermost_heavy_atom_ang": 2.0, "binding_energy_eV": {"r²SCAN": 206.45, "HSE06": 206.47, "PBEsol": 206.42}, "shifts": [{"from": "free SiCl4's Cl bonded to Si", "eV": {"r²SCAN": -0.26, "HSE06": -0.25, "PBEsol": -0.27}, "initial-state_part_in_r²SCAN_eV": 0.29, "final-state_part_in_r²SCAN_eV": -0.55}], "in_r²SCAN": {"bader_charge_without_and_with_the_hole_e": [-0.73, 0.05], "species'_gain_of_bader_electrons_with_the_hole": 0.15, "correction_for_the_hole's_images_already_included_eV": 2.22}}, {"line": "O 1s", "atom": "O3", "which_is": "surface O bonded to Si, and to Si of the species", "atoms_like_it_with_itself": 2, "bond_lengths_ang": {"Si": [1.64], "species Si": [1.62]}, "height_over_the_clean_face's_outermost_heavy_atom_ang": -0.1, "binding_energy_eV": {"r²SCAN": 538.56, "HSE06": 538.55, "PBEsol": 538.54}, "shifts": [{"from": "the substrate's own line", "eV": {"r²SCAN": 0.59, "HSE06": 0.6, "PBEsol": 0.6}, "initial-state_part_in_r²SCAN_eV": 0.63, "final-state_part_in_r²SCAN_eV": -0.04}], "in_r²SCAN": {"bader_charge_without_and_with_the_hole_e": [-1.61, -0.9], "correction_for_the_hole's_images_already_included_eV": 2.06}}], "agreement_of_the_functionals": {"shifts_whose_sign_they_agree_on": 4, "shifts_whose_sign_they_disagree_on": 0, "their_mean_span": "0.03 eV, or 4% of the shifts' mean size"}, "clean_face's_top_atoms'_binding_energies_in_r²SCAN_eV": ["O bonded to H and Si, 0.3 Å deep: 538.52", "Si bonded to 4 O, 1.4 Å deep: 108.74", "O bonded to 2 Si, 1.3 Å deep: 538.13", "Si bonded to 4 O, 1.8 Å deep: 108.64", "O bonded to 2 Si, 1.9 Å deep: 538.04", "Si bonded to 4 O, 2.3 Å deep: 108.73", "O bonded to 2 Si, 2.9 Å deep: 537.98", "Si bonded to 4 O, 2.9 Å deep: 108.63"], "structure": {"about": "In Å, with z along the outward normal. The atoms with lines are numbered, and the rest of the species and the slab's nearest atoms follow.", "cell_ang": [[12.857, 0.0, 0.0], [-2.052, 12.692, 0.0], [0.0, 0.0, 21.0]], "atoms": ["Si1 0.00 0.00 0.00", "Cl2 -0.37 1.49 1.34", "O3 1.44 0.26 -0.69", "Cl 0.13 -1.76 1.03", "O -1.27 -0.07 -0.99", "Si 1.91 0.99 -2.08", "H 1.59 -2.87 -0.41", "H -1.52 3.01 -0.10", "O 0.64 1.90 -2.47", "O 2.17 -0.16 -3.17", "O 3.21 1.93 -1.92", "Si -1.76 -0.68 -2.44", "O 2.24 -3.39 -0.90", "O -2.16 3.53 -0.60", "O -0.95 -2.05 -2.64"]}, "run_times": ["the ground state of a slab in VASP, in PBEsol and then r²SCAN and then HSE06, with its answer to a field (113 atoms): 969 s on 16 vCPUs (AMD EPYC).", "a core hole of a slab in VASP, in PBEsol and then r²SCAN and then HSE06, 3 runs (113 atoms): 749 to 980 s each on 16 vCPUs (AMD EPYC, Intel Xeon)."]}